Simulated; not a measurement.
{"formula": "MnGa2MoO8", "space_group": "Cmmm", "property": "phonon spectrum", "method": {"name": "harmonic phonons by finite displacements in r²SCAN+U", "program": "Our DFT code for the forces and phonopy 4.13 for the interpolation, with our own scripts for the force constants and sums", "known_error": "In our tests of r²SCAN, 11 of 136 crystals with a measured structure had an imaginary mode, and in 7 crystals whose lowest mode was at 20i to 73i cm⁻¹, VASP's lay within 9 cm⁻¹ of it."}, "notes": ["The force constants are from frozen waves at 8 distinct wavevectors, on a superlattice that is at least 9 Å across.", "Its magnetic state has less symmetry than its space group, as has any distortion that comes with it, which can split modes, and where it makes two kinds of one named point, the softer is listed.", "The LO–TO splitting is from Born charges and ε∞ found by perturbation theory in our DFT code with PBEsol+U, on the crystal as relaxed in PBEsol+U, with a U of 3.9 eV on Mn and 4.38 eV on Mo, so the longitudinal modes and the highest frequency are less sure than the rest.", "The zone's boundary is listed only where a wave doubles the cell.", "The dispersion's lines are in the reciprocal axes of the conventional cell, and run from Γ up to the wave that doubles the primitive cell. A point with * is interpolated, which is least sure for the lowest branches, and can make a real mode imaginary. At ζ = 0 the longitudinal modes have their shift for that direction. On a superlattice under 10 Å across, a low mode with * can be off by half or more, as one was in our test of HfVGe. The moments make some equivalent directions unlike. Each line is only one of those, and its indices don't say which.", "A negative frequency is an imaginary one.", "Wavevectors q are in the reciprocal axes of the conventional cell.", "The remaining notes are on the crystal's structure and ground state.", "In our tests on oxides, the gap in r²SCAN with a U missed measured ones by 0.5 eV on average, and was about as often too wide as too narrow.", "r²SCAN+U can choose the wrong magnetic order, or give one to a crystal that really has none."], "caution": "Some of these results are doubtful; see the notes after them.", "values": {"has_imaginary_modes": true, "most_imaginary_frequency_cm-1": -100, "most_imaginary_at": "Γ", "highest_frequency_cm-1": 845, "optical_frequencies_at_gamma_cm-1": [-100, 123, 134, 135, 180, 199, 243, 269, 278, 292, 299, 333, 333, 333, 346, 401, 406, 408, 431, 448, 456, 478, 516, 539, 561, 561, 582, 582, 592, 682, 692, 741, 843], "frequencies_at_zone_boundary_cm-1": {"q = (1, 0, 0)": [-92, 86, 92, 117, 142, 155, 161, 203, 238, 259, 263, 271, 272, 284, 288, 310, 313, 352, 362, 405, 446, 457, 464, 471, 486, 486, 514, 549, 564, 591, 600, 610, 684, 709, 788, 841], "q = (1, 0, 1/2)": [-65, 114, 145, 153, 173, 214, 215, 253, 256, 257, 262, 266, 274, 289, 296, 308, 335, 364, 378, 407, 418, 472, 473, 481, 486, 493, 520, 548, 549, 562, 571, 632, 649, 748, 781, 841], "q = (0, 0, 1/2)": [-48, 111, 117, 134, 190, 196, 198, 206, 219, 228, 240, 286, 288, 291, 308, 333, 334, 382, 390, 402, 415, 442, 497, 499, 517, 528, 531, 533, 542, 551, 627, 655, 695, 741, 773, 840], "q = (1/2, 1/2, 0)": [-39, 69, 133, 151, 152, 158, 173, 198, 227, 235, 236, 256, 272, 302, 308, 319, 321, 386, 400, 410, 415, 439, 441, 446, 513, 519, 549, 556, 594, 602, 647, 650, 687, 730, 803, 824], "q = (1/2, 1/2, 1/2)": [91, 134, 139, 160, 181, 196, 201, 212, 234, 244, 274, 279, 292, 300, 335, 336, 342, 358, 375, 383, 410, 417, 466, 488, 503, 503, 548, 569, 606, 614, 617, 625, 712, 766, 792, 798]}, "dispersion_cm-1": {"(ζ, 0, 0)": {"ζ = 0": [-100, 0, 0, 0, 123, 134, 135, 180, 199, 266, 278, 292, 299, 329, 333, 333, 333, 346, 401, 408, 427, 431, 448, 456, 478, 516, 561, 561, 582, 582, 592, 682, 692, 741, 785, 843], "ζ = 1/2*": [-51, 91, 93, 128, 141, 174, 196, 200, 214, 216, 246, 263, 263, 292, 322, 323, 324, 392, 397, 397, 434, 438, 449, 457, 508, 521, 554, 587, 592, 594, 596, 674, 688, 729, 803, 832], "ζ = 1": [-92, 86, 92, 117, 142, 155, 161, 203, 238, 259, 263, 271, 272, 284, 288, 310, 313, 352, 362, 405, 446, 457, 464, 471, 486, 486, 514, 549, 564, 591, 600, 610, 684, 709, 788, 841]}, "(0, ζ, 0)": {"ζ = 0": [0, 0, 0, 123, 132, 134, 135, 180, 243, 269, 278, 282, 292, 299, 333, 333, 346, 373, 406, 407, 408, 431, 448, 456, 477, 516, 539, 561, 561, 582, 592, 682, 683, 692, 741, 843], "ζ = 1/2*": [-28, 66, 91, 100, 149, 169, 170, 195, 213, 255, 263, 273, 283, 286, 318, 325, 332, 346, 381, 403, 431, 446, 447, 450, 482, 511, 528, 546, 555, 592, 619, 648, 652, 714, 776, 845], "ζ = 1": [-92, 86, 92, 117, 142, 155, 161, 203, 238, 259, 263, 271, 272, 284, 288, 310, 313, 352, 362, 405, 446, 457, 464, 471, 486, 486, 514, 549, 564, 591, 600, 610, 684, 709, 788, 841]}, "(0, 0, ζ)": {"ζ = 0": [-100, 0, 0, 0, 123, 134, 180, 188, 199, 243, 269, 292, 299, 333, 333, 333, 346, 386, 401, 406, 431, 448, 456, 477, 479, 538, 539, 561, 582, 582, 592, 648, 682, 741, 748, 843], "ζ = 1/4*": [-59, 66, 82, 129, 146, 152, 159, 200, 223, 240, 256, 274, 290, 319, 324, 333, 366, 371, 393, 401, 426, 449, 474, 485, 490, 533, 538, 548, 555, 571, 617, 653, 687, 740, 762, 842], "ζ = 1/2": [-48, 111, 117, 134, 190, 196, 198, 206, 219, 228, 240, 286, 288, 291, 308, 333, 334, 382, 390, 402, 415, 442, 497, 499, 517, 528, 531, 533, 542, 551, 627, 655, 695, 741, 773, 840]}}, "density_of_states": {"bin_width_cm-1": 50, "percent_of_modes": [1, 3, 6, 9, 8, 10, 9, 7, 8, 6, 8, 8, 5, 3, 3, 3, 3], "percent_imaginary": 0.9}, "mean_frequency_cm-1": null, "zero_point_energy_meV_per_atom": null, "vibrational_entropy_J_per_K_mol_atoms": null, "isochoric_heat_capacity_J_per_K_mol_atoms": null}, "structure": {"cell": {"a": 6.314, "b": 6.623, "c": 5.837}, "sites": [["Mn", "2a", 0, 0, 0], ["Ga", "4l", 0, 0.5, 0.2426], ["Mo", "2d", 0, 0, 0.5], ["O", "4g", 0.2971, 0, 0], ["O", "4h", 0.3037, 0, 0.5], ["O", "8n", 0, 0.1879, 0.2527]], "relaxed_in": "r²SCAN+U (U = 1.7 eV on Mn and 2.7 eV on Mo)", "starting_structure": "a calculated one from the Alexandria database"}, "ground_state": {"method": "r²SCAN+U", "program": "our DFT code", "energy_above_hull_meV_per_atom": 58, "magnetic_order": "antiferromagnetic"}, "notes_on_the_results": {"notes": ["There are imaginary modes at 6 of the 8 wavevectors that were calculated. The lowest calculated mode is 100i cm⁻¹ at Γ. It has 38% of its kinetic energy on Mn, 27% on Mo, 20% on O and 15% on Ga, and moves the atoms mostly along b. Mn moves furthest. So the crystal would distort at 0 K, unless zero-point motion prevents it. Heat can make such a structure stable, which harmonic phonons can't show.", "The optical frequencies at Γ are without the shift of the longitudinal modes, which takes none above the highest.", "The sums over the modes don't count as values, since they need every mode to be real. With every imaginary mode, which is 0.9% of all, taken as a real one of the same size, the sums over the zone give a mean frequency of 395 cm⁻¹, a zero-point energy of 73.4 meV per atom, and at 298 K an entropy of 17.1 and a heat capacity of 18.2 J/(K·mol of atoms).", "The forces are those of its calculated antiferromagnetic order at 0 K."]}, "run_times": {"this_property": ["Our DFT code, r²SCAN+U single point, 102 runs (spin-polarised): from 44 s (24 atoms, 128 k-points) to 3.0 min (48 atoms, 64 k-points) on 16 vCPUs, summing to 2.6 h.", "Our DFT code, PBEsol+U single point (24 atoms, 45 k-points, spin-polarised): 25 s on 4 vCPUs (Intel Xeon).", "Our DFT code, PBEsol+U single point, 2 runs (24 atoms, spin-polarised): 24 s (192 k-points) and 25 s (144 k-points) on 16 vCPUs (Intel Xeon).", "Our DFT code, PBEsol+U relaxation (24 atoms, 80 k-points, spin-polarised, 6 steps): 21 s on 16 vCPUs (Intel Xeon).", "Our DFT code, PBEsol+U single point with band energies, 2 runs (24 atoms, 144 k-points, spin-polarised): 17 s (bands at 5 k-points) and 69 s (bands at 158 k-points) on 16 vCPUs (Intel Xeon).", "Our DFT code, PBEsol+U DFPT permittivity and Born charges with their ground state (24 atoms, 144 k-points, further k-points of its own for the field's response, spin-polarised): 5.1 min on 16 vCPUs (Intel Xeon).", "phonopy, phonon spectrum and thermal properties from given force constants (12 atoms): 5 s on 4 vCPUs (AMD EPYC).", "phonopy, phonon density of states from given force constants (12 atoms): 2 s on 4 vCPUs (AMD EPYC).", "phonopy, phonon dispersion from given force constants (12 atoms): 2 s on 4 vCPUs (AMD EPYC).", "Together these used 44 vCPU-hours."]}}